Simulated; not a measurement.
{"formula": "Au12Zn3In", "space_group": "P4/mmm", "property": "orbital make-up of the electronic states", "method": {"name": "r²SCAN, with Löwdin's projections of the states", "program": "our DFT code", "known_error": "In our tests on 61 crystals, our DFT code and VASP agreed within 0.05 eV on a centre and 1 point on a share nine times in ten, but another choice of orbitals often changes a share by 10 to 60% of itself, and typically moves a centre by 0.1 eV, or by 0.3 for an early metal's d and 0.7 for a metal's p."}, "notes": ["Our DFT code projects the states on free atoms' orbitals, made orthogonal by Löwdin's method, and our own script averages over energy, so counts and shares are approximate.", "A shell's centre is the mean energy of the middle 80% of its filled states, over all its element's atoms, and its marks are the means around their 10% and 90% points. Its count includes its share of the bonds, so a formally empty shell has one too.", "In our tests against measurement (in arXiv:1505.05245 and arXiv:2007.11150), r²SCAN put the d states of Zn and Cd 1.6 to 3.2 eV too high.", "Energies are from the Fermi level, and states are counted down to −12 eV, or −17 for Zn 3d, In 5s and In 5p. A shell may have gaps between its marks, so its centre is a mean and needn't be a level. Weight in a distant band can pull a mark far out, and the centre too.", "Densities of states are of both spins, and are converged to about 5%, except beside narrow peaks and in dips. Those at the Fermi level are averaged over about 0.1 eV, so beside a steep edge they take in its tail.", "These states are calculated without spin–orbit coupling, which would split Au 5d and In 5p."], "caution": "Some of these results are doubtful; see the notes after them.", "structure": {"cell": {"a": 4.111, "c": 16.195}, "sites": [["Au", "1a", 0, 0, 0], ["Au", "1b", 0, 0, 0.5], ["Au", "2g", 0, 0, 0.2436], ["Au", "4i", 0, 0.5, 0.1219], ["Au", "4i", 0, 0.5, 0.3665], ["Zn", "1c", 0.5, 0.5, 0], ["Zn", "2h", 0.5, 0.5, 0.2453], ["In", "1d", 0.5, 0.5, 0.5]], "relaxed_in": "r²SCAN", "starting_structure": "a calculated one from the Alexandria database"}, "values": {"filled_shells": {"Au 5d": {"electrons_per_atom": 9.8, "centre_eV": -4.8, "lower_mark_eV": -6.7, "upper_mark_eV": -2.9}, "Zn 3d": {"electrons_per_atom": 10.0, "centre_eV": -7.87, "lower_mark_eV": -8.1, "upper_mark_eV": -6.9}, "In 5s": {"electrons_per_atom": 1.4, "centre_eV": -6.25, "lower_mark_eV": -9.4, "upper_mark_eV": -1.5}, "In 5p": {"electrons_per_atom": 2.5, "centre_eV": -4.28, "lower_mark_eV": -7.9, "upper_mark_eV": -0.5}}, "states_at_the_fermi_level_per_eV_per_atom": 0.29, "mean_states_per_eV_per_atom_in_ranges_from_the_fermi_level": {"−1.5 to 0 eV": 0.25, "−0.3 to 0 eV": 0.28, "0 to 0.3 eV": 0.31, "0 to 1.5 eV": 0.27}, "shares_at_the_fermi_level_percent": {"Au 5d": 23, "In 5p": 10, "In 5s": 3, "the rest": 64}, "states_at_the_fermi_level_per_eV_per_atom_of_its_element": {"Au 5d": 0.09, "Zn 3d": 0.003, "In 5s": 0.12, "In 5p": 0.47}}, "ground_state": {"method": "r²SCAN", "program": "our DFT code", "energy_above_hull_meV_per_atom": 29, "magnetic_order": "none"}, "notes_on_the_results": {"notes": ["Within 1.5 eV of the Fermi level the density of states, per eV and atom and averaged over about 0.1 eV, is highest (0.37) at −0.65 eV. Within 1.5 eV of the Fermi level it is lowest (0.14) at −1.35 eV.", "The rest of the states lies in shells that aren't named, such as most elements' outer s, or in no orbital, as between the atoms. At the Fermi level it is so large that the named shells are a poor description. Most metals' empty p shells aren't projected on, so their neighbours' counts and shares take in part of that weight."]}, "run_times": {"this_property": ["Our DFT code, r²SCAN single point with density of states (16 atoms, 243 k-points, 1,024-point k-mesh for the density of states): 41 s on 16 vCPUs (Intel Xeon)."]}}